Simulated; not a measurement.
{"material": "amorphous SiO₂/largely crystalline HfO₂ with an oxide layer of 75% V and 25% Nb", "family": "dipole layers between amorphous silica and largely crystalline hafnia", "design": {"dopant": "V", "codopant": "Nb", "share": 25}, "added_cations_1e14_per_cm2": {"Nb": 1.81, "V": 5.44}, "method": "Learned potentials made this structure. NEP89 quenched the two films, and PET-MAD relaxed them, and then, with every mass set to 25 u, melted the middle of the stack at 5000 K, held it at 3200 K for 4.5 ps, cooled it to 1400 K in 9 ps and then to 100 K, and relaxed it. r²SCAN at 500 eV (PAW, Γ point, dipole correction) then relaxed it for up to 12 steps, towards 0.12 eV/Å. Atoms tagged 0 stayed where the potentials put them, and those tagged 2 moved as one body. The undoped stacks' and crystalline oxides' values were calculated beforehand in the DFT code, with the same PAW files. A threshold shift is the vacuum step of a blank, which is the same stack with a layer of HfO₂, less this stack's.", "check_against_measurements": "This method missed its check: for six elements, differences between mean shifts were 0.32 V off, where 0.25 was allowed and predicting no change gives 0.44. That supports a large change's direction, and not its size. The other quantities are unchecked. No measured shift was compared for Nb. No measured shift was compared for V.", "limits": "There is no silicon channel, gate metal or fixed charge, and the layer was put at the interface by hand. The potentials have no explicit long-range electrostatics. PET-MAD's energies favour large dipoles more than r²SCAN's do, so it probably exaggerates differences between layers. The slab's free faces can set its gap. The melt's height is fixed by an assumed volume for each oxide, which the added thickness mostly repeats.", "note": "This is one small glass. Its step scatters from glass to glass by 0.6 to 1.2 V, depending on the layer, so only the mean of many is a prediction. A state's shares are as the DFT code divides it among the atoms, and another division would give other shares.", "zero_of_the_shifts": "The blank only adds HfO₂ to HfO₂, which should shift nothing, yet its vacuum step lies 0.26 ± 0.05 V from that of the stack with no layer, for an unknown cause. So the zero of these shifts is unsure by about that much, and those from the blank were mostly more negative than the measured ones.", "threshold_shift_of_all_cells_V": {"mean": -0.271, "standard_error": 0.072, "cells": 125, "mean_from_the_stack_with_no_layer": -0.012}, "r2SCAN": {"vacuum_step_hafnia_less_silica_eV": -1.914, "slab_gap_eV": 2.75, "highest_filled_state_shares": {"O": 0.96, "Si": 0.04, "Hf": 0.0, "V": 0.0, "Nb": 0.0}, "lowest_empty_state_shares": {"O": 0.25, "Si": 0.0, "Hf": 0.03, "V": 0.71, "Nb": 0.02}, "threshold_shift_V": 0.998, "largest_force_left_eV_per_angstrom": 0.386, "dopants": {"Nb": {"effective_coordination_number": 4.27, "oxygen_bond_angstrom": 1.895, "share_of_its_oxygens_on_Si": 0.22, "share_of_its_oxygens_on_Hf": 0.22}, "V": {"effective_coordination_number": 3.45, "oxygen_bond_angstrom": 1.703, "share_of_its_oxygens_on_Si": 0.0, "share_of_its_oxygens_on_Hf": 0.35}}, "Si_O_Si_bridges": 47, "oxygens_on_one_Si": 2, "O_O_bonds": 0}, "structure_from_the_learned_potentials": {"cell_angstrom": [10.5, 10.5, 31.0], "elements": "O O O O O O O O O O Si O O Si O Si O Si Si Si O O Si O Si Si O O O O O O O O O Si Si Si Si O O O O Si Si Si Si O O O O O O Si O Si Si Si O Si Si O O O Si O O O O O O O O O Hf O O Hf O O O O Hf Hf O Hf Hf O O O O O O O Hf Hf Hf O O O Hf O O O O Hf O O O O O Hf Hf O O O O Hf O O O Hf Hf O O Hf Hf O O O Hf O Hf O O Hf Hf O Hf O Hf O O O O O O O O V V Nb V O O Nb O O O O O O O O O V O V O V O O", "tags": "1111110101100110011011001100011111101000000011001010110101000101010000002122121222221111211211111221122111122212122222112121221122222111112122111111111111111111111111111111", "positions_angstrom": [[1.481, 4.845, 11.909], [4.791, 7.399, 14.121], [9.615, 10.291, 11.212], [1.534, 0.332, 10.048], [9.582, 4.51, 11.33], [0.032, 3.526, 13.653], [4.453, 9.65, 7.191], [10.313, 0.754, 13.597], [8.537, 1.467, 6.743], [8.764, 7.014, 11.126], [3.019, 5.318, 12.053], [7.376, 3.233, 5.43], [0.946, 4.693, 7.432], [3.662, 2.435, 12.703], [5.854, 0.098, 11.0], [6.876, 3.673, 9.353], [5.668, 2.308, 6.955], [6.099, 0.398, 12.574], [1.773, 1.874, 10.506], [7.638, 4.477, 6.471], [7.356, 4.847, 10.324], [6.976, 2.131, 9.857], [7.037, 1.801, 6.215], [3.736, 7.984, 9.25], [0.712, 2.109, 13.196], [10.494, 10.308, 9.888], [4.227, 7.091, 6.844], [0.634, 2.072, 7.023], [2.06, 8.692, 7.325], [9.175, 8.806, 13.158], [3.854, 4.067, 12.725], [3.755, 5.74, 10.659], [7.706, 0.645, 12.873], [0.609, 2.13, 11.591], [9.89, 6.169, 13.299], [10.15, 5.696, 7.455], [8.79, 7.281, 12.748], [1.544, 3.213, 7.761], [5.978, 0.838, 9.602], [6.539, 0.26, 5.838], [0.088, 8.867, 9.157], [5.784, 6.479, 8.82], [7.687, 3.846, 7.969], [4.573, 2.698, 8.081], [5.818, 7.862, 12.956], [4.714, 6.924, 10.039], [0.469, 8.68, 7.575], [9.09, 5.178, 6.33], [5.4, 7.564, 11.384], [5.279, 3.87, 8.995], [5.801, 9.468, 13.242], [10.352, 9.984, 6.799], [3.224, 2.06, 11.182], [9.149, 10.378, 12.741], [9.738, 0.863, 8.93], [0.01, 4.8, 12.611], [5.798, 6.813, 7.213], [8.816, 5.568, 10.388], [4.536, 1.378, 9.037], [9.944, 0.983, 7.329], [3.575, 8.362, 7.661], [7.24, 7.125, 13.213], [6.461, 5.6, 6.384], [2.307, 2.032, 13.575], [6.073, 9.755, 7.054], [5.048, 1.596, 13.023], [9.519, 5.755, 8.949], [6.605, 8.215, 6.902], [3.15, 3.108, 7.42], [6.627, 10.364, 8.47], [1.504, 2.949, 9.349], [10.481, 7.232, 7.058], [4.75, 1.304, 23.753], [8.274, 5.063, 20.038], [1.248, 8.025, 25.142], [1.246, 9.279, 23.559], [10.014, 10.422, 21.875], [6.497, 5.44, 24.042], [2.255, 3.226, 17.542], [1.25, 6.553, 23.755], [6.496, 4.066, 25.512], [8.244, 9.281, 23.56], [9.998, 5.442, 24.042], [4.75, 2.773, 25.144], [9.952, 7.885, 21.76], [1.242, 3.673, 21.388], [10.152, 1.04, 20.023], [10.074, 5.114, 21.923], [8.248, 6.556, 23.752], [4.846, 10.212, 19.994], [9.803, 6.251, 18.122], [1.251, 4.027, 23.562], [4.67, 2.213, 19.942], [3.024, 0.53, 18.076], [3.01, 6.546, 19.912], [1.229, 8.905, 21.472], [3.04, 1.037, 20.291], [3.0, 1.626, 25.57], [2.998, 4.066, 25.521], [1.2, 10.189, 19.914], [8.153, 3.719, 21.494], [9.993, 1.627, 25.57], [3.0, 6.877, 25.57], [6.469, 5.16, 21.949], [6.539, 10.407, 21.934], [6.64, 6.442, 20.3], [3.019, 2.588, 21.8], [6.497, 9.317, 25.518], [8.248, 1.309, 23.744], [4.748, 6.555, 23.751], [2.992, 10.362, 21.914], [9.996, 0.191, 24.043], [4.733, 3.677, 21.407], [6.497, 6.874, 25.569], [9.998, 6.877, 25.568], [4.754, 9.28, 23.557], [4.745, 4.028, 23.561], [2.998, 0.191, 24.042], [3.0, 7.866, 21.632], [9.808, 2.582, 21.328], [1.247, 1.304, 23.759], [4.78, 8.873, 21.491], [4.75, 8.025, 25.142], [6.589, 7.911, 21.766], [2.998, 9.318, 25.511], [8.248, 2.775, 25.138], [6.385, 1.075, 20.283], [6.483, 2.546, 21.746], [8.248, 4.033, 23.556], [6.502, 1.624, 25.567], [8.247, 8.025, 25.143], [9.996, 4.068, 25.514], [6.5, 0.188, 24.042], [0.645, 4.662, 19.601], [5.782, 3.345, 17.346], [9.902, 6.419, 20.284], [8.285, 9.108, 21.436], [4.863, 7.301, 20.074], [1.248, 2.776, 25.147], [5.499, 4.659, 19.71], [2.999, 5.438, 24.047], [9.993, 9.318, 25.515], [8.271, 7.674, 19.906], [9.989, 2.254, 18.296], [2.19, 6.627, 15.775], [2.734, 6.655, 12.95], [1.402, 2.178, 20.029], [1.169, 7.337, 20.016], [3.649, 4.508, 15.664], [0.55, 9.993, 15.468], [2.529, 4.983, 16.66], [2.92, 7.695, 14.526], [2.608, 1.748, 16.769], [0.653, 4.546, 16.402], [3.608, 9.042, 16.001], [10.31, 4.035, 17.939], [1.17, 1.111, 15.909], [8.4, 4.262, 17.276], [2.968, 5.066, 21.397], [9.501, 9.797, 15.631], [3.155, 5.596, 18.137], [8.304, 6.816, 15.835], [7.398, 2.718, 19.4], [1.097, 9.183, 16.986], [6.764, 6.075, 18.106], [8.302, 6.095, 17.237], [3.866, 1.828, 15.831], [6.674, 4.03, 18.425], [1.514, 8.996, 14.272], [2.772, 9.34, 17.431], [8.24, 0.113, 19.933], [3.126, 8.244, 18.56]]}, "structure_after_r2SCAN": {"cell_angstrom": [10.5, 10.5, 31.0], "elements": "O O O O O O O O O O Si O O Si O Si O Si Si Si O O Si O Si Si O O O O O O O O O Si Si Si Si O O O O Si Si Si Si O O O O O O Si O Si Si Si O Si Si O O O Si O O O O O O O O O Hf O O Hf O O O O Hf Hf O Hf Hf O O O O O O O Hf Hf Hf O O O Hf O O O O Hf O O O O O Hf Hf O O O O Hf O O O Hf Hf O O Hf Hf O O O Hf O Hf O O Hf Hf O Hf O Hf O O O O O O O O V V Nb V O O Nb O O O O O O O O O V O V O V O O", "tags": "1111110101100110011011001100011111101000000011001010110101000101010000002122121222221111211211111221122111122212122222112121221122222111112122111111111111111111111111111111", "positions_angstrom": [[1.558, 4.876, 11.821], [5.167, 7.101, 14.173], [9.631, 10.298, 11.235], [1.518, 0.325, 10.042], [9.626, 4.521, 11.354], [0.181, 3.587, 13.668], [4.453, 9.65, 7.191], [10.261, 0.866, 13.624], [8.537, 1.467, 6.743], [8.887, 7.034, 11.111], [3.116, 5.193, 12.069], [7.376, 3.233, 5.43], [0.946, 4.693, 7.432], [3.674, 2.289, 12.706], [5.879, 0.07, 10.995], [6.876, 3.673, 9.353], [5.668, 2.308, 6.955], [6.109, 0.286, 12.586], [1.775, 1.858, 10.498], [7.638, 4.477, 6.471], [7.391, 4.84, 10.332], [6.968, 2.133, 9.862], [7.037, 1.801, 6.215], [3.736, 7.984, 9.25], [0.742, 2.112, 13.224], [10.48, 10.304, 9.892], [4.227, 7.091, 6.844], [0.634, 2.072, 7.023], [2.06, 8.692, 7.325], [9.388, 8.828, 13.223], [3.914, 3.908, 12.698], [3.81, 5.741, 10.706], [7.704, 0.51, 12.911], [0.663, 2.16, 11.616], [10.07, 6.213, 13.266], [10.15, 5.696, 7.455], [8.992, 7.328, 12.725], [1.544, 3.213, 7.761], [5.978, 0.838, 9.602], [6.539, 0.26, 5.838], [0.088, 8.867, 9.157], [5.784, 6.479, 8.82], [7.687, 3.846, 7.969], [4.573, 2.698, 8.081], [5.978, 7.771, 12.928], [4.734, 6.922, 10.039], [0.469, 8.68, 7.575], [9.09, 5.178, 6.33], [5.501, 7.495, 11.378], [5.279, 3.87, 8.995], [5.762, 9.349, 13.23], [10.352, 9.984, 6.799], [3.228, 1.95, 11.186], [9.223, 10.396, 12.791], [9.738, 0.863, 8.93], [0.12, 4.818, 12.586], [5.798, 6.813, 7.213], [8.853, 5.567, 10.401], [4.536, 1.378, 9.037], [9.944, 0.983, 7.329], [3.575, 8.362, 7.661], [7.452, 7.174, 13.199], [6.461, 5.6, 6.384], [2.338, 1.934, 13.628], [6.073, 9.755, 7.054], [5.038, 1.452, 13.055], [9.519, 5.755, 8.949], [6.605, 8.215, 6.902], [3.15, 3.108, 7.42], [6.627, 10.364, 8.47], [1.504, 2.949, 9.349], [10.481, 7.232, 7.058], [6.254, 0.124, 24.161], [9.748, 3.911, 20.437], [2.752, 6.845, 25.551], [2.749, 8.099, 23.967], [11.547, 9.246, 22.265], [8.0, 4.261, 24.45], [3.817, 2.191, 17.847], [2.754, 5.374, 24.163], [8.0, 2.886, 25.92], [9.748, 8.101, 23.968], [11.501, 4.262, 24.45], [6.253, 1.594, 25.552], [11.435, 6.718, 22.171], [2.732, 2.525, 21.778], [11.656, -0.132, 20.43], [11.561, 3.944, 22.325], [9.751, 5.377, 24.16], [6.333, 9.091, 20.401], [11.257, 5.104, 18.505], [2.754, 2.848, 23.971], [6.173, 1.084, 20.363], [4.406, -0.479, 18.519], [4.522, 5.42, 20.247], [2.733, 7.716, 21.886], [4.556, -0.082, 20.728], [4.503, 0.446, 25.978], [4.501, 2.887, 25.929], [2.751, 9.006, 20.305], [9.645, 2.567, 21.898], [11.496, 0.448, 25.978], [4.503, 5.698, 25.978], [7.958, 4.002, 22.349], [8.029, 9.244, 22.335], [8.105, 5.3, 20.693], [4.518, 1.442, 22.225], [8.001, 8.138, 25.926], [9.752, 0.129, 24.152], [6.251, 5.376, 24.159], [4.494, 9.191, 22.328], [11.499, -0.989, 24.451], [6.23, 2.536, 21.806], [8.0, 5.695, 25.977], [11.501, 5.697, 25.976], [6.257, 8.1, 23.966], [6.248, 2.849, 23.969], [4.501, -0.988, 24.45], [4.514, 6.689, 22.018], [11.281, 1.412, 21.718], [2.75, 0.124, 24.167], [6.271, 7.734, 21.883], [6.253, 6.845, 25.55], [8.067, 6.747, 22.17], [4.502, 8.138, 25.919], [9.751, 1.595, 25.547], [7.886, -0.074, 20.682], [7.991, 1.385, 22.15], [9.751, 2.853, 23.965], [8.006, 0.444, 25.975], [9.75, 6.846, 25.552], [11.5, 2.889, 25.922], [8.004, -0.991, 24.45], [2.08, 3.486, 19.987], [7.206, 2.214, 17.741], [11.379, 5.256, 20.681], [9.774, 7.943, 21.84], [6.358, 6.222, 20.396], [2.751, 1.597, 25.555], [6.948, 3.544, 20.103], [4.502, 4.259, 24.455], [11.496, 8.139, 25.923], [9.751, 6.526, 20.315], [11.472, 1.084, 18.718], [3.241, 5.539, 16.073], [2.963, 6.311, 13.235], [2.891, 1.018, 20.453], [2.656, 6.139, 20.46], [4.991, 3.573, 15.9], [1.484, 9.211, 16.342], [3.879, 3.96, 16.941], [3.456, 6.936, 14.936], [4.042, 0.676, 17.107], [2.03, 3.33, 16.775], [4.144, 8.168, 16.552], [11.724, 2.871, 18.335], [2.502, 0.167, 16.339], [9.817, 3.114, 17.682], [4.457, 3.902, 21.699], [10.442, 9.537, 16.305], [4.528, 4.628, 18.386], [9.712, 5.678, 16.233], [8.856, 1.589, 19.783], [1.87, 8.383, 17.894], [8.218, 4.949, 18.502], [9.745, 4.951, 17.632], [5.198, 0.719, 16.042], [8.124, 2.886, 18.808], [1.953, 8.136, 15.013], [3.666, 8.392, 18.145], [9.742, -1.028, 20.361], [4.415, 7.236, 19.028]]}, "run_times": ["melt and quench of 2 cells with the learned potential PET-MAD, 64 runs (172 atoms): 3,737 to 7,446 s each on 4 vCPUs (AMD EPYC, Intel Xeon).", "r²SCAN relaxation, 128 runs (172 atoms): 113 to 1,363 s each on 16 vCPUs (AMD EPYC, Intel Xeon).", "HSE06 single point, 4 runs (172 atoms): 660 to 1,230 s each on 16 vCPUs (AMD EPYC, Intel Xeon)."]}